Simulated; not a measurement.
{"formula": "Sr2NBr", "space_group": "P6_3/mmc", "property": "refractive index and optical absorption", "method": {"name": "r²SCAN+rVV10 by independent particles, moved to HSE06's gap, without excitons, local fields, phonons or spin–orbit coupling", "program": "dft", "known_error": "In our tests on 54 crystals with direct gaps over 1.2 eV, it missed the refractive index measured below the gap by 3% on average, while Abbe numbers were about a quarter too high, and absorption near the edge was often only half the measured."}, "notes": ["The onsets share the error of HSE06's gap. In our tests on 150 semiconductors to which it gave 1 to 4 eV, HSE06 missed the measured gap by 0.3 eV on average, and was up to about 1 eV too narrow in ionic ones.", "The remaining notes are on the crystal's structure and ground state.", "The gap in r²SCAN+rVV10 is typically 20 to 30% too narrow, by our tests."], "values": {"refractive_index_at_long_wavelengths": 2.11, "electronic_permittivity": 4.43, "refractive_index_at_589_nm": 2.22, "refractive_index_at_589_nm_by_polarisation": {"across c": 2.21, "along c": 2.23}, "birefringence_at_long_wavelengths": 0.026, "birefringence_at_589_nm": 0.025, "abbe_number": 12, "onset_of_direct_absorption_at_1_per_μm_eV": 3.06, "onset_above_band_gap_eV": 0.09, "onset_of_direct_absorption_at_10_per_μm_eV": 3.51, "direct_absorption_at_589_nm_per_μm": 0, "efficiency_of_an_ideal_solar_cell_0.5_μm_thick_by_direct_absorption_percent": 3.7}, "structure": {"cell": {"a": 3.908, "c": 14.614}, "sites": [["Sr", "4f", "1/3", "2/3", 0.591], ["N", "2a", 0, 0, 0], ["Br", "2c", "1/3", "2/3", 0.25]], "relaxed_in": "r²SCAN+rVV10", "starting_structure": "a calculated one from the Alexandria database"}, "ground_state": {"method": "r²SCAN+rVV10", "program": "dft", "energy_above_hull_meV_per_atom": 0, "magnetic_order": "none"}, "notes_on_the_results": {"notes": ["Every transition is moved up by 0.71 eV, which makes the least direct gap 3.05 eV, as in HSE06. The band gap in HSE06 is 2.97 eV, and without phonons nothing is absorbed between the two.", "The transition across r²SCAN+rVV10's least direct gap, at M, is weak: its Kane energy 2|p|²/m is 0.47 eV, as a mean over polarisations (0.56 across c and 0.28 along c). That is summed over the 2 transitions within about 0.03 eV of the lowest. The first transition at that point whose mean Kane energy is 1 eV or more lies 2.53 eV higher.", "The polarisations' onsets lie close together: their spread, from where one reaches 1 per μm to where all do, is 0.04 eV.", "Up to 10 eV, the mean ε₂, smoothed by 0.1 eV, has peaks of 5.6 at 4.4 eV, 3.4 at 6.0 eV, 5.2 at 8.4 eV and 5.3 at 9.4 eV.", "Sunlight (AM1.5G) offers 2.0 mA/cm² above the band gap of 2.97 eV, of which a film 500 nm thick on a mirror, with no reflection at its front, absorbs 1.5 by direct transitions. With only the radiative loss of a perfect absorber with that gap, a film's efficiency would be 3.7%."]}, "run_times": {"this_property": ["HSE06 single point (8 atoms, 72 k-points): 7 s on 16 vCPUs (Intel Xeon).", "r²SCAN+rVV10 single point with independent-particle optics (8 atoms, 98 k-points, 88 bands, k·p interpolation between the k-points): 39 s on 4 vCPUs (Intel Xeon).", "r²SCAN+rVV10 single point with independent-particle optics (8 atoms, 98 k-points, 1 k-point for the optics, 35 empty bands): 15 s on 4 vCPUs (Intel Xeon).", "Together these used 5.5 vCPU-minutes."]}}